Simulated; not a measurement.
{"title": "On YF₃(010), one Y atom takes 1 HCOO in exchange for the surface's halide", "sort": "ligand exchange", "process": "A model of a step in thermal atomic layer etching. Materials and reagents are varied systematically, so this pair needn't be a known or workable etch.", "surface": "YF₃(010). The reacting atom is one of the top Y atoms, chosen for its low coordination. It starts with 8 F as neighbours, of which no F is terminal.", "notation": "Each energy is that of its equation's right side less the left, so it's negative where energy is released. What isn't in square brackets is a gas.", "series": [{"series": "On fluorides and fluorinated surfaces, a metal atom takes 1 HCOO in exchange for the surface's halide", "what_changes": "the surface", "here": "YF₃(010)"}, {"series": "On YF₃(010), one Y atom takes 1 of an anionic ligand in exchange for the surface's halide", "what_changes": "the ligand", "here": "HCOO"}, {"series": "On YF₃(010), one Y atom takes one HCOO after another", "what_changes": "their number", "here": 1}], "method": {"slab": "The slab was cut from the crystal, at r²SCAN+rVV10's lattice, as a stoichiometric and nonpolar one whose ending the learned potential PET-MAD chose. Both its sides were relaxed in r²SCAN+rVV10 before its lowest atoms were held. For this record DFT relaxed all but the 36 held atoms of the slab's 144 (Y₃₆F₁₀₈), in a periodic cell of 13.02 by 13.46 Å at 71° (1.66 nm²) that is 30 Å high.", "dft": "Plane-wave PAW DFT in our DFT code, with a cutoff of 570 eV (around which the plane waves fade out), the Γ point alone, Gaussian smearing of 0.02 eV and a dipole correction. Each gas is one molecule in a box, at the same cutoff. Structures were converged on r²SCAN+rVV10's own forces, to 0.03 eV/Å unless a doubt says otherwise, by our optimiser, in which a learned potential only chooses the next point. Each energy is then a single point with a search for lower electronic states, magnetic ones included. The values in HSE06-D3(BJ), rev-vdW-DF2, RPBE and ωB97M-V are such single points on r²SCAN+rVV10's structures, and not those methods' own minima or saddles. RPBE has no dispersion term, so can put a state that dispersion binds, as it does a large adsorbed molecule, far too high.", "search": "Each changed surface was searched with the potential PET-MAD-S 1.6, learned from r²SCAN without spin, with D3(BJ) added, in 144 to 480 relaxations from random starts, short hot dynamics, ligands placed anew and hops of anions. Only forms in which every ligand is whole and bonded to the reacting atom, and no other metal atom has moved by over 1.6 Å, were counted. Those counts include a deeper search, from new starts and with more moves of anions, for the surface without its Y atom and 3 F. The vacancy was also searched without the limit on moves, which gained 0.1 eV at most. Molecules' shapes and spins were searched with the learned potential OrbMol-v2. DFT relaxed the lowest one or few of each, and its own lowest is given. A lower form may exist.", "crystal": "The bulk crystal is YF₃ in the space group Pnma, relaxed in r²SCAN+rVV10, with a 4×3×5 mesh of k-points."}, "known_errors": ["This sort missed our check against the temperatures at which chlorosilanes and TiCl₄ begin to etch fluoride powders, which tests only an order. Over 17 cases, the energy of an atom's whole removal from one flat face in r²SCAN+rVV10 put 28 of 38 like pairs (74%) in the measured order, where the mark was 75% and chance gives 50%. Those cases rest on seven slabs, and no other ligand or sort of surface was tested.", "A search with twice the effort and another seed led DFT to a form of one of the changed surfaces over 0.1 eV lower in 11 of 46 repeated cases (by up to 1.33 eV). Those repeats were made without any deeper search. On halides, slabs with 1.5 to 2.1 times the atoms changed 12 cases' energies by 0.076 eV on average (2.1% of their mean size), and by at most 0.22. VASP, on the same structures and where it found the same total moments, changed 26 cases' energies by 0.035 eV on average (1.3% of their mean size), and by at most 0.18. A finer k-mesh changed 24 cases' energies by 0.007 eV on average (0.2% of their mean size), and by at most 0.08.", "With two or more ligands on the atom, one search alone can miss a far lower form. ", "Molecules and crystals passed our check of the changes between like cases, against measured or tabulated enthalpies, which include the vibrations that these energies lack. r²SCAN+rVV10's mean errors, with their shares of the enthalpies' mean size, were 0.17 eV (5%) for 19 sublimations of halides, 0.10 eV (9%) for 13 gaseous dimers and adducts, 0.31 eV (33%) for 9 gas reactions that each exchange two to four F for Cl (half of it from InF₃ alone) and 0.33 eV (35%) for 4 reactions that form gaseous acetylacetonates. In the first two groups its values mostly lie above the enthalpies. On r²SCAN+rVV10's structures the four shares were 4, 8, 50 and 52% in HSE06-D3(BJ); 11, 10, 39 and 46% in rev-vdW-DF2; 43, 42, 41 and 53% in RPBE; 4, 5, 35 and 24% in ωB97M-V.", "Energies are electronic ones, extrapolated to no smearing, with no zero-point, thermal or entropy terms and no spin–orbit coupling. They hold for this slab and coverage, and the slab's size wasn't varied for this case.", "These are differences between minima. No barrier was calculated, nor any decomposition of the ligands, and each gas is the one written molecule, though some would condense or form larger ones."], "values": [{"quantity": "energy to take up the last ligand from its acid", "definition": "[the starting surface] + HCOOH → [the surface with 1 HCOO on its Y atom and 1 F fewer] + HF", "eV": {"r²SCAN+rVV10": -0.11, "HSE06-D3(BJ)": -0.11, "rev-vdW-DF2": -0.03, "RPBE": 0.4, "ωB97M-V": -0.16}, "agreement": "The 4 methods with dispersion agree on the sign, and span 0.13 eV, or 118% of r²SCAN+rVV10's value. RPBE, without dispersion, has the opposite sign to r²SCAN+rVV10."}, {"quantity": "energy for the atom to leave with its ligands", "definition": "[the surface with 1 HCOO on its Y atom and 1 F fewer] → [the surface without its Y atom and 3 F] + YF₂(HCOO)", "eV": {"r²SCAN+rVV10": 6.27, "HSE06-D3(BJ)": 5.66, "rev-vdW-DF2": 5.28, "RPBE": 2.87, "ωB97M-V": 6.41}, "agreement": "The 4 methods with dispersion agree on the sign, and span 1.13 eV, or 18% of r²SCAN+rVV10's value. RPBE, without dispersion, has the same sign as r²SCAN+rVV10."}, {"quantity": "energy for the atom to leave as its plain halide", "definition": "[the starting surface] → [the surface without its Y atom and 3 F] + YF₃", "eV": {"r²SCAN+rVV10": 6.57, "HSE06-D3(BJ)": 5.97, "rev-vdW-DF2": 5.6, "RPBE": 3.51, "ωB97M-V": 6.66}, "agreement": "The 4 methods with dispersion agree on the sign, and span 1.06 eV, or 16% of r²SCAN+rVV10's value. RPBE, without dispersion, has the same sign as r²SCAN+rVV10."}, {"quantity": "energy of the whole removal from this site", "definition": "[the starting surface] + HCOOH → [the surface without its Y atom and 3 F] + YF₂(HCOO) + HF", "eV": {"r²SCAN+rVV10": 6.16, "HSE06-D3(BJ)": 5.56, "rev-vdW-DF2": 5.25, "RPBE": 3.27, "ωB97M-V": 6.25}, "agreement": "The 4 methods with dispersion agree on the sign, and span 1.00 eV, or 16% of r²SCAN+rVV10's value. RPBE, without dispersion, has the same sign as r²SCAN+rVV10."}, {"quantity": "energy of the whole removal from the bulk crystal", "definition": "[one Y atom's share of the bulk crystal] + HCOOH → YF₂(HCOO) + HF", "eV": {"r²SCAN+rVV10": 4.41, "HSE06-D3(BJ)": 4.09, "rev-vdW-DF2": 3.77, "RPBE": 2.38, "ωB97M-V": 4.41}, "agreement": "The 4 methods with dispersion agree on the sign, and span 0.64 eV, or 15% of r²SCAN+rVV10's value. RPBE, without dispersion, has the same sign as r²SCAN+rVV10."}], "states": {"about": "All of these are r²SCAN+rVV10's, unless a key names another method. An atom's number is its place in the cell, and a bonded neighbour is any atom within about 1.3 times the sum of the covalent radii. A slab's gap and edges are those of the whole thin slab at its k-points, surface states and underside included, so they aren't the material's own. Where a molecule has no bound empty level, its LUMO is a state of its box. The dipole is the whole cell's, and is positive where its positive end is on top. Numbers differ from state to state. Positions are those of the reacting atom, its ligands and their bonded neighbours, or of the atoms around a vacancy, with the vacuum along +z.", "each": [{"state": "the starting surface", "formula": "Y₃₆F₁₀₈", "bonded_neighbours_Å": {"Y27": "8 F at 2.22 to 2.46"}, "bonds_that_tie_it_to_the_surface_Å": {"Y27": [2.22, 2.22, 2.26, 2.27, 2.28, 2.32, 2.39, 2.46]}, "bader_charges_e": {"Y27": 2.43}, "gap_eV": {"r²SCAN+rVV10": 7.86, "HSE06-D3(BJ)": 9.2}, "band_edges_from_the_vacuum_eV": {"r²SCAN+rVV10": {"highest_filled": -9.48, "lowest_empty": -1.62}, "HSE06-D3(BJ)": {"highest_filled": -10.58, "lowest_empty": -1.39}}, "dipole_e_Å": 0.01, "positions_Å": "Y27 10.50 5.57 14.11; F57 12.57 6.51 14.15; F61 10.30 7.43 12.80; F67 8.23 6.51 14.16; F95 11.31 3.32 14.16; F101 11.38 5.33 11.98; F102 9.23 4.24 12.80; F124 10.25 7.39 15.37; F128 9.29 4.20 15.37"}, {"state": "the surface with 1 HCOO on its Y atom and 1 F fewer", "formula": "Y₃₆CHO₂F₁₀₇", "other_starts_relaxed_by_dft_lie_higher_by_eV": [0.0, 0.15, 0.15], "bonded_neighbours_Å": {"Y27": "8 F at 2.24 to 2.49, O144 2.34"}, "bonds_that_tie_it_to_the_surface_Å": {"Y27": [2.24, 2.25, 2.32, 2.32, 2.34, 2.4, 2.44, 2.49]}, "ligands'_bonds_to_metal_atoms_Å": ["HCOO: O144–Y27 2.34, O146–Y25 2.43, O146–Y35 2.40"], "rise_from_its_starting_place_Å": 0.11, "bader_charges_e": {"Y27": 2.42, "O144": -1.25, "O146": -1.33, "sum over the ligands": -0.78}, "gap_eV": {"r²SCAN+rVV10": 6.03, "HSE06-D3(BJ)": 7.44}, "band_edges_from_the_vacuum_eV": {"r²SCAN+rVV10": {"highest_filled": -8.15, "lowest_empty": -2.12}, "HSE06-D3(BJ)": {"highest_filled": -9.08, "lowest_empty": -1.64}}, "dipole_e_Å": 0.16, "positions_Å": "Y25 13.36 2.34 14.09; Y27 10.53 5.56 14.22; Y35 14.86 5.60 14.07; F57 12.63 6.54 14.05; F61 10.31 7.41 12.82; F67 8.23 6.52 14.20; F95 11.30 3.24 14.17; F101 11.38 5.31 11.99; F102 9.25 4.23 12.81; F124 10.27 7.46 15.37; F127 9.18 4.15 15.36; O144 11.67 5.15 16.23; C145 12.78 4.70 16.47; O146 13.62 4.24 15.59; H147 13.13 4.66 17.52"}, {"state": "HCOOH", "formula": "CH₂O₂", "bonded_neighbours_Å": {"H1": "O2 0.97"}, "bader_charges_e": {"H1": 0.59, "O4": -1.21}}, {"state": "HF", "formula": "HF", "bonded_neighbours_Å": {"H1": "F2 0.92"}, "bader_charges_e": {"H1": 0.72, "F2": -0.72}}, {"state": "the surface without its Y atom and 3 F", "formula": "Y₃₅F₁₀₅", "other_starts_relaxed_by_dft_lie_higher_by_eV": [0.08, 0.15], "bonded_neighbours_Å": {"F100": "Y27 2.15, Y29 2.22", "F60": "Y11 2.14, Y12 2.28", "F99": "Y12 2.16, Y26 2.18", "F124": "Y11 2.20, Y30 2.24", "F93": "Y25 2.17, Y27 2.21", "Y27": "F100 2.15, F96 2.20, F93 2.21, F103 2.22, F107 2.28, F125 2.28, F102 2.41", "Y11": "F60 2.14, F124 2.20, F70 2.23, F121 2.24, F64 2.25, F66 2.28, F57 2.48", "F56": "Y8 2.17, Y34 2.24"}, "gap_eV": {"r²SCAN+rVV10": 7.24, "HSE06-D3(BJ)": 8.47}, "dipole_e_Å": 0.33, "positions_Å": "Y11 9.01 8.77 13.99; Y27 9.16 2.35 14.03; F56 13.67 7.05 15.16; F60 10.40 7.58 12.88; F93 11.24 2.96 14.44; F99 11.41 5.34 11.85; F100 9.31 4.11 12.81; F124 8.19 6.81 14.54"}, {"state": "YF₂(HCOO)", "formula": "YCHO₂F₂", "bonded_neighbours_Å": {"Y1": "F3 1.99, F2 1.99, O4 2.28, O6 2.28, C5 2.61"}, "bader_charges_e": {"Y1": 2.3, "F2": -0.77, "F3": -0.77, "O4": -1.26, "O6": -1.26}, "homo_lumo_gap_eV": {"r²SCAN+rVV10": 6.46, "HSE06-D3(BJ)": 7.48}, "positions_Å": "Y1 8.80 9.26 8.24; F2 9.46 10.53 9.63; F3 9.42 9.57 6.38; O4 8.45 7.10 8.88; C5 7.20 7.29 8.84; O6 6.70 8.41 8.52; H7 6.52 6.46 9.10"}, {"state": "YF₃", "formula": "YF₃", "bonded_neighbours_Å": {"Y1": "F2 1.99, F4 1.99, F3 1.99"}, "bader_charges_e": {"Y1": 2.32, "F4": -0.77}}]}, "run_times": ["r²SCAN+rVV10 relaxation in our DFT code, with the learned potential PET-MAD choosing the steps, 11 runs (140 to 147 atoms): 48 to 188 s each on 16 vCPUs (AMD EPYC, Intel Xeon).", "r²SCAN+rVV10 single point in our DFT code, with a search for lower electronic states, 11 runs (140 to 147 atoms): 97 to 372 s each on 16 vCPUs (AMD EPYC, Intel Xeon, Intel Xeon 6975P-C).", "search for low forms with the learned potential PET-MAD and D3(BJ), 5 runs (140 to 147 atoms): 2,405 to 5,103 s each on 16 vCPUs (AMD EPYC).", "search for low forms with the learned potential PET-MAD and D3(BJ) (144 atoms): 2,673 s on 32 vCPUs (AMD EPYC).", "rev-vdW-DF2 single point in our DFT code, with a search for lower electronic states, 4 runs (140 to 147 atoms): 47 to 282 s each on 16 vCPUs (AMD EPYC, Intel Xeon).", "RPBE single point in our DFT code, with a search for lower electronic states, 4 runs (140 to 147 atoms): 35 to 134 s each on 16 vCPUs (AMD EPYC, Intel Xeon).", "HSE06-D3(BJ) single point in our DFT code, with a search for lower electronic states, 2 runs (140 to 144 atoms): 19 to 22 s each on one H200.", "ωB97M-V single point in our DFT code, with a search for lower electronic states, 2 runs (140 to 144 atoms): 54 s each on one H200.", "HSE06-D3(BJ) single point in our DFT code, with a search for lower electronic states, 2 runs (140 to 147 atoms): 21 to 23 s each on one H100.", "ωB97M-V single point in our DFT code, with a search for lower electronic states, 2 runs (140 to 147 atoms): 56 to 95 s each on one H100.", "search for a molecule's low forms with the learned potential OrbMol-v2, 4 runs (2 to 7 atoms): 11 to 20 s each on 8 vCPUs (AMD EPYC, Intel Xeon).", "r²SCAN+rVV10 relaxation of a molecule in our DFT code, with the learned potential OrbMol-v2 choosing the steps, 4 runs (2 to 7 atoms): 12 to 146 s each on 16 vCPUs (AMD EPYC, Intel Xeon).", "r²SCAN+rVV10 single point of a molecule in our DFT code, with a search for lower electronic states, 4 runs (2 to 7 atoms): 32 to 199 s each on 8 vCPUs (AMD EPYC, Intel Xeon).", "rev-vdW-DF2 single point of a molecule in our DFT code, with a search for lower electronic states, 4 runs (2 to 7 atoms): 18 to 99 s each on 8 vCPUs (AMD EPYC, Intel Xeon).", "RPBE single point of a molecule in our DFT code, with a search for lower electronic states, 4 runs (2 to 7 atoms): 9 to 30 s each on 8 vCPUs (AMD EPYC).", "HSE06-D3(BJ) single point of a molecule in our DFT code, with a search for lower electronic states, 3 runs (2 to 5 atoms): 19 to 28 s each on 8 vCPUs (AMD EPYC).", "ωB97M-V single point of a molecule in our DFT code, with a search for lower electronic states, 3 runs (2 to 5 atoms): 66 to 103 s each on 8 vCPUs (AMD EPYC).", "HSE06-D3(BJ) single point of a molecule in our DFT code, with a search for lower electronic states (7 atoms): 13 s on one H100.", "ωB97M-V single point of a molecule in our DFT code, with a search for lower electronic states (7 atoms): 16 s on one H100.", "r²SCAN+rVV10 single point of the bulk crystal in our DFT code, with a search for lower electronic states (16 atoms): 11 s on 16 vCPUs (AMD EPYC).", "rev-vdW-DF2 single point of the bulk crystal in our DFT code, with a search for lower electronic states (16 atoms): 7 s on 16 vCPUs (AMD EPYC).", "RPBE single point of the bulk crystal in our DFT code, with a search for lower electronic states (16 atoms): 6 s on 16 vCPUs (AMD EPYC).", "HSE06-D3(BJ) single point of the bulk crystal in our DFT code, with a search for lower electronic states (16 atoms): 19 s on one H100.", "ωB97M-V single point of the bulk crystal in our DFT code, with a search for lower electronic states (16 atoms): 21 s on one H100."]}